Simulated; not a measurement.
{"material": "Imma BaAg₂(011) on P4/mmm FePt(101)", "family": "joints between two conductors", "design": {"substrate": "FePt", "film": "BaAg2", "fit": 1}, "method": "One abrupt interface between two stoichiometric slabs in vacuum, at 0 K, with the film strained to the substrate. Indices are on the axes of each space group's standard setting. Each crystal was relaxed beforehand in r²SCAN+rVV10 in VASP. The learned potential PET-MAD ranked its faces and endings, and with D3 chose the arrangement, and but for magnetic metals and some other magnets set the film's thinning and inner displacements and each slab's far face, which DFT holds as they are. r²SCAN+rVV10 in our DFT code (PAW, 480 eV, dipole correction) relaxed up to 6 Å on each side of the interface, and the same atoms of each slab alone, for up to three pairs of endings. The values are those of the pair with the highest work of separation less the cost of its two cuts, which is the potential's less what the bare slabs gain in DFT.", "check_against_measurements": {"summary": "The works were compared with published values for 30 pairs. The 6 pairs of solid elements, whose values rest on estimated surface energies, were 0.27 J/m² off (root mean square), but the 24 of a metal on a carbide, nitride or boride, mostly measured as liquid drops and then raised by 28% (the median by which the solid metals' calculated surface energies exceed their liquids' measured surface tensions), were 1.3 J/m² too high on average, and their differences hardly beat predicting none (1.15 against 1.26 J/m²). The work functions of 41 faces, nearly all of elements, were 0.31 eV off, and 0.11 eV too low on average. Works between other compounds, and the distance, are unchecked. About a fifth of the library was added after this comparison: most of its magnets, ordered alloys and semimetals, every crystal of over 24 atoms, and those with Pr, Nd or a noble gas.", "properties": {"work of separation": {"bar": "missed, with an error in a change of 1.18 J/m², against a bar of 0.45 and 1.44 for predicting no change", "least_change_taken_as_resolved": "1.45 J/m²"}, "contact potential": {"bar": "missed, with an error in a change of 0.41 eV, against a bar of 0.30 and 0.82 for predicting no change", "least_change_taken_as_resolved": "0.45 eV"}}}, "warnings": ["Nothing tests how far the two crystals would react in time, or whether this interface could be grown. Other faces, endings or oxygen contents can give very different values."], "caution": "Some of these results are doubtful; see the notes after them.", "substrate": {"formula": "FePt", "space_group": "P4/mmm", "lattice_lengths_A": [2.727, 2.727, 3.709], "face": "(101)", "cells_in_the_ending": 1, "outer_planes_before_relaxing": "FePt, FePt at 2.2 Å", "on_the_relaxed_bare_face": "each element's outermost atom lies at a depth of 0.0 Å for Fe and 0.3 Å for Pt", "bare_work_function_eV": 4.8}, "film": {"formula": "BaAg2", "space_group": "Imma", "lattice_lengths_A": [4.95, 7.989, 8.359], "face": "(011)", "cells_in_the_ending": 1, "outer_planes_before_relaxing": "BaAg, Ag at 1.1 Å, Ag at 2.3 Å", "on_the_relaxed_bare_face": "each element's outermost atom lies at a depth of 0.0 Å for Ba and 0.4 Å for Ag", "note": "The lattice lengths are the unstrained crystal's, and the bare levels the strained film's.", "bare_work_function_eV": 2.35}, "fit": "3 cells of BaAg₂(011) on 7 of FePt(101), with [3-11] along [13-1], in 87.9 Å² and 120 atoms; the film is strained by +2.9% and −0.5% in the plane and −0.9% along its normal", "values": {"work_of_separation_J_per_m2": 1.93, "shortest_distance_across_A": 2.61, "contact_potential_eV": -2.45}, "standard_errors": {}, "definitions": {"work_of_separation_J_per_m2": "The energy to part the interface into two relaxed slabs, with the film still strained.", "shortest_distance_across_A": "The shortest distance between an atom of the substrate and one of the film.", "contact_potential_eV": "The film's work function less the substrate's, on the bare faces that join."}, "search": ["the learned potential PET-MAD, with D3's dispersion, relaxed 32 placings, and has a work of separation of 2.06 J/m² for this one", "FePt ends, before relaxing and in one cell of its face, in FePt, FePt at 2.2 Å", "BaAg₂ ends, before relaxing and in one cell of its face, in BaAg, Ag at 1.1 Å, Ag at 2.3 Å", "FePt's (101) is (111) on the fcc-like axes that are often used for it", "the potential has no spin, and was given Cr in place of Fe", "in the search, ferromagnetic FePt kept its bulk's structure throughout"], "other_endings": [], "bonding": "shortest distance across 2.61 Å (Ag–Fe, the film's atom first); contacts within 1.17 times their covalent radii and 0.7 Å of both atoms' shortest: Ag–Fe 10.2 per nm² at 2.61–3.10 Å, Ag–Pt 9.1 per nm² at 2.75–3.27 Å, Ba–Pt 4.6 per nm² at 2.97–3.14 Å, Ba–Fe 1.1 per nm² at 3.67 Å", "structure": {"cell_A": [[-8.182, 4.604, 0.0], [-2.727, -9.208, 0.0], [0.0, 0.0, 35.84]], "symbols": "Fe Pt Fe Pt Fe Pt Fe Pt Fe Pt Fe Pt Fe Pt Fe Pt Fe Pt Fe Pt Fe Pt Fe Pt Fe Pt Fe Pt Fe Pt Fe Pt Fe Pt Fe Pt Fe Pt Fe Pt Fe Pt Fe Pt Fe Pt Fe Pt Fe Pt Fe Pt Fe Pt Fe Pt Fe Pt Fe Pt Fe Pt Fe Pt Fe Pt Fe Pt Fe Pt Fe Pt Fe Pt Fe Pt Fe Pt Fe Pt Fe Pt Fe Pt Ba Ag Ag Ag Ag Ba Ba Ag Ag Ag Ag Ba Ba Ag Ag Ag Ag Ba Ba Ag Ag Ag Ag Ba Ba Ag Ag Ag Ag Ba Ba Ag Ag Ag Ag Ba", "substrate_atoms": 84, "positions_from_the_learned_potential_A": [[-8.18, -3.47, 6.53], [-6.82, -1.17, 6.53], [-8.18, -1.86, 8.73], [-6.82, -4.16, 8.73], [-8.18, -0.24, 10.93], [-6.82, -2.54, 10.93], [-8.18, -3.23, 13.13], [-6.82, -0.93, 13.13], [-8.18, -1.62, 15.32], [-6.82, -3.92, 15.32], [-8.18, -4.6, 17.52], [-6.82, -2.3, 17.52], [-8.18, 1.13, 6.53], [-6.82, 3.43, 6.53], [-8.18, 2.75, 8.73], [-6.82, 0.44, 8.73], [-8.18, 4.36, 10.93], [-6.82, 2.06, 10.93], [-8.18, 1.37, 13.13], [-6.82, 3.67, 13.13], [-8.18, 2.99, 15.32], [-6.82, 0.69, 15.32], [-8.18, 0.0, 17.52], [-6.82, 2.3, 17.52], [-5.45, -3.47, 6.53], [-4.09, -1.17, 6.53], [-5.45, -1.86, 8.73], [-4.09, -4.16, 8.73], [-5.45, -0.24, 10.93], [-4.09, -2.54, 10.93], [-5.45, -3.23, 13.13], [-4.09, -0.93, 13.13], [-5.45, -1.62, 15.32], [-4.09, -3.92, 15.32], [-5.45, -4.6, 17.52], [-4.09, -2.3, 17.52], [-5.45, 1.13, 6.53], [-6.82, -5.78, 6.53], [-5.45, 2.75, 8.73], [-4.09, 0.44, 8.73], [-8.18, -4.85, 10.93], [-4.09, 2.06, 10.93], [-5.45, 1.37, 13.13], [-6.82, -5.53, 13.13], [-5.45, 2.99, 15.32], [-4.09, 0.69, 15.32], [-5.45, 0.0, 17.52], [-4.09, 2.3, 17.52], [-2.73, -3.47, 6.53], [-1.36, -1.17, 6.53], [-2.73, -1.86, 8.73], [-1.36, -4.16, 8.73], [-2.73, -0.24, 10.93], [-1.36, -2.54, 10.93], [-2.73, -3.23, 13.13], [-1.36, -0.93, 13.13], [-2.73, -1.62, 15.32], [-1.36, -3.92, 15.32], [-2.73, -4.6, 17.52], [-1.36, -2.3, 17.52], [-2.73, 1.13, 6.53], [-4.09, -5.78, 6.53], [-5.45, -6.46, 8.73], [-1.36, 0.44, 8.73], [-5.45, -4.85, 10.93], [-4.09, -7.15, 10.93], [-2.73, 1.37, 13.13], [-4.09, -5.53, 13.13], [-5.45, -6.22, 15.32], [-1.36, 0.69, 15.32], [-2.73, 0.0, 17.52], [-4.09, -6.91, 17.52], [-2.73, -8.08, 6.53], [-9.55, -1.17, 6.53], [-2.73, -6.46, 8.73], [-9.55, -4.16, 8.73], [-2.73, -4.85, 10.93], [-9.55, -2.54, 10.93], [-2.73, -7.83, 13.13], [-9.55, -0.93, 13.13], [-2.73, -6.22, 15.32], [-9.55, -3.92, 15.32], [0.0, 0.0, 17.52], [-9.55, -2.3, 17.52], [-6.25, 1.34, 29.31], [-9.54, -0.05, 28.89], [-7.58, -1.93, 28.28], [-5.22, -0.92, 26.99], [-5.13, 1.79, 26.02], [-8.38, 0.42, 25.91], [-4.99, -0.84, 23.3], [-8.15, -2.16, 23.72], [-8.04, 0.51, 22.52], [-6.79, 0.88, 20.0], [-4.58, -0.83, 19.87], [-8.18, -2.24, 20.4], [-4.43, -3.26, 29.31], [-7.73, -4.66, 28.89], [-5.76, -6.53, 28.28], [-3.4, -5.52, 26.99], [-3.31, -2.82, 26.02], [-6.56, -4.19, 25.91], [-3.18, -5.45, 23.31], [-6.34, -6.77, 23.72], [-6.28, -4.07, 22.52], [-5.04, -3.56, 20.02], [-3.17, -5.61, 19.89], [-6.42, -6.78, 20.44], [-2.62, -7.86, 29.31], [-3.18, -0.05, 28.89], [-1.22, -1.93, 28.28], [-7.04, 3.69, 26.99], [-9.68, -2.82, 26.02], [-2.01, 0.42, 25.91], [-6.83, 3.79, 23.29], [-1.78, -2.18, 23.71], [-1.81, 0.48, 22.52], [-3.48, -8.34, 19.98], [-6.78, 3.76, 19.85], [-1.76, -2.38, 20.42]], "relaxed_positions_A": [[-8.18, -3.47, 6.53], [-6.82, -1.17, 6.53], [-8.18, -1.86, 8.73], [-6.82, -4.16, 8.73], [-8.18, -0.24, 10.93], [-6.82, -2.54, 10.93], [-8.16, -3.24, 13.16], [-6.81, -0.95, 13.11], [-8.14, -1.7, 15.34], [-6.8, -4.03, 15.36], [-8.19, -4.6, 17.54], [-6.76, -2.32, 17.55], [-8.18, 1.13, 6.53], [-6.82, 3.43, 6.53], [-8.18, 2.75, 8.73], [-6.82, 0.44, 8.73], [-8.18, 4.36, 10.93], [-6.82, 2.06, 10.93], [-8.16, 1.35, 13.1], [-6.8, 3.69, 13.09], [-8.08, 2.89, 15.22], [-6.79, 0.61, 15.31], [-8.16, -0.0, 17.48], [-6.8, 2.28, 17.5], [-5.45, -3.47, 6.53], [-4.09, -1.17, 6.53], [-5.45, -1.86, 8.73], [-4.09, -4.16, 8.73], [-5.45, -0.24, 10.93], [-4.09, -2.54, 10.93], [-5.46, -3.25, 13.14], [-4.09, -0.94, 13.1], [-5.46, -1.72, 15.29], [-4.08, -3.99, 15.32], [-5.37, -4.65, 17.5], [-4.05, -2.29, 17.51], [-5.45, 1.13, 6.53], [-6.82, -5.78, 6.53], [-5.45, 2.75, 8.73], [-4.09, 0.44, 8.73], [-8.18, -4.85, 10.93], [-4.09, 2.06, 10.93], [-5.43, 1.36, 13.14], [-6.8, -5.55, 13.12], [-5.47, 2.89, 15.25], [-4.07, 0.57, 15.34], [-5.5, -0.01, 17.48], [-4.09, 2.39, 17.39], [-2.73, -3.47, 6.53], [-1.36, -1.17, 6.53], [-2.73, -1.86, 8.73], [-1.36, -4.16, 8.73], [-2.73, -0.24, 10.93], [-1.36, -2.54, 10.93], [-2.72, -3.25, 13.12], [-1.35, -0.94, 13.11], [-2.76, -1.74, 15.22], [-1.33, -3.99, 15.27], [-2.63, -4.57, 17.41], [-1.33, -2.16, 17.34], [-2.73, 1.13, 6.53], [-4.09, -5.78, 6.53], [-5.45, -6.46, 8.73], [-1.36, 0.44, 8.73], [-5.45, -4.85, 10.93], [-4.09, -7.15, 10.93], [-2.71, 1.36, 13.16], [-4.08, -5.55, 13.11], [-5.38, -6.34, 15.27], [-1.34, 0.55, 15.4], [-2.76, 0.02, 17.58], [-4.08, -6.95, 17.56], [-2.73, -8.08, 6.53], [-9.55, -1.17, 6.53], [-2.73, -6.46, 8.73], [-9.55, -4.16, 8.73], [-2.73, -4.85, 10.93], [-9.55, -2.54, 10.93], [-2.73, -7.85, 13.17], [-9.53, -0.97, 13.11], [-2.73, -6.31, 15.3], [-9.52, -3.98, 15.36], [0.12, 0.01, 17.55], [-9.54, -2.23, 17.54], [-6.17, 1.26, 29.29], [-9.47, -0.14, 28.87], [-7.5, -2.01, 28.26], [-5.14, -1.0, 26.98], [-5.05, 1.71, 26.0], [-8.3, 0.33, 25.89], [-4.96, -0.92, 23.25], [-8.11, -2.26, 23.68], [-8.07, 0.42, 22.5], [-6.77, 0.89, 20.02], [-4.7, -0.89, 19.82], [-8.14, -2.3, 20.35], [-4.35, -3.34, 29.29], [-7.65, -4.74, 28.87], [-5.68, -6.62, 28.26], [-3.32, -5.6, 26.98], [-3.23, -2.9, 26.0], [-6.48, -4.27, 25.89], [-3.14, -5.53, 23.25], [-6.3, -6.86, 23.67], [-6.25, -4.17, 22.5], [-5.01, -3.61, 20.0], [-3.07, -5.56, 19.78], [-6.32, -6.84, 20.32], [-2.54, -7.95, 29.29], [-3.1, -0.14, 28.87], [-1.14, -2.01, 28.26], [-6.96, 3.6, 26.98], [-9.6, -2.9, 26.0], [-1.94, 0.33, 25.89], [-6.79, 3.69, 23.28], [-1.76, -2.28, 23.65], [-1.77, 0.38, 22.49], [-3.26, -8.28, 20.04], [-6.7, 3.7, 19.85], [-1.73, -2.37, 20.27]], "largest_force_eV_per_A": 0.074}, "notes_on_the_results": {"warnings": ["The joined cell has rearranged, moving an atom of Ag in BaAg₂ by 1.7 Å, and another search could end elsewhere."]}, "run_times": ["structure search with the learned potential PET-MAD and D3 (120 atoms): 145 s on 16 vCPUs (AMD EPYC).", "r²SCAN+rVV10 relaxation of a slab in our DFT code, 3 runs (84 to 120 atoms): 272 to 3,890 s each on 16 vCPUs (Intel Xeon).", "r²SCAN+rVV10 single point of a slab in our DFT code (120 atoms): 477 s on 60 vCPUs (AMD EPYC).", "r²SCAN+rVV10 single point of a slab in our DFT code (84 atoms): 527 s on 16 vCPUs (Intel Xeon).", "r²SCAN+rVV10 relaxation of a slab in our DFT code (36 atoms): 136 s on 16 vCPUs (Intel Xeon).", "r²SCAN+rVV10 single point of a slab in our DFT code (36 atoms): 130 s on 16 vCPUs (Intel Xeon)."]}